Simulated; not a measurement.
{"formula": "Tl3Ce2NpS6", "space_group": "C2/m", "property": "Mössbauer parameters", "of": {"nucleus": "237Np"}, "method": {"name": "r²SCAN+rVV10", "program": "dft", "known_error": "In our tests its isomer shifts missed 6 measured ones by 6 mm/s on average, of a range of 92."}, "notes": ["The parameters are for atoms at rest. They are calculated with harder PAW data than usual. Velocities are for the γ ray of 59.54 keV. The coupling is eQVzz, for the ground level's tabulated quadrupole moment Q of +3886 mb (Stone, IAEA, INDC(NDS)-0833, 2021).", "The isomer shift is against NpAl₂, from the density at the nucleus by a straight line that is fitted to the measured shifts of 6 sites. So few sites, of which only one is in a metal, make the known error itself unsure. The one of Np(VI) was missed by 16 mm/s when it was left out of the fit. We haven't compared this nucleus's calculated couplings with measured ones.", "Spin–orbit coupling is left out, which can move the gradients at and beside Tl, Ce and Np. In our tests it moved some heavy elements' by next to nothing, and Bi's in Bi₂Se₃ by over half.", "The gradients are those of the magnetic state, whose order, uneven filling of the orbitals or slight distortion can give a site a gradient or an asymmetry that the structure's symmetry forbids.", "The remaining notes are on the crystal's structure and ground state.", "r²SCAN leaves the 4f electron of trivalent Ce at the Fermi level, which can make an insulator a metal. A partly filled 4f shell has several states in r²SCAN, and a calculation can end in one that is up to 0.1 eV per atom above the lowest.", "A partly filled 5f shell has several states in r²SCAN, and a calculation can end in one that is up to 0.1 eV per atom above the lowest, with another gap and another ranking of the magnetic orders.", "The ground state's moments on neptunium are the spins alone, without the orbital moments that spin–orbit coupling brings. The real moments on neptunium, and their order, may be quite different, or they may vanish.", "r²SCAN puts the filled 5f levels of neptunium too high and the empty ones too low, so the real gap may be much wider than r²SCAN's.", "With spin–orbit coupling a gap in r²SCAN+rVV10 is usually too narrow, so it needn't be nearer the real one than the gap without.", "r²SCAN+rVV10 can choose the wrong magnetic order, or give one to a crystal that really has none."], "caution": "The crystal's structure or ground state is in some doubt; see the notes after the results.", "values": {"sites": {"Np": {"isomer_shift_mm_per_s": 20, "quadrupole_coupling_mm_per_s": null}}}, "structure": {"cell": {"a": 7.224, "b": 12.511, "c": 7.762, "beta": 108.07}, "sites": [["Tl", "2a", 0, 0, 0], ["Tl", "4g", 0, 0.3327, 0], ["Ce", "4h", 0, 0.1666, 0.5], ["Np", "2d", 0, 0.5, 0.5], ["S", "4i", 0.2402, 0, 0.7062], ["S", "8j", 0.2325, 0.3357, 0.7046]], "relaxed_in": "r²SCAN+rVV10", "starting_structure": "a calculated one from the Alexandria database"}, "ground_state": {"method": "r²SCAN+rVV10", "program": "dft", "energy_above_hull_meV_per_atom": 2, "magnetic_order": "ferromagnetic", "kind_of_order_is_decided_in_this_method": false}, "notes_on_the_results": {"notes": ["At Np the calculation gives a quadrupole coupling eQVzz of +28.61 mm/s, from Vzz = +14.6 at 58° to its shortest bond (to S) and η = 0.08, with Vzz in 10²¹ V/m².", "No quadrupole coupling is given as a value, since the f shell may be partly filled, and this calculation can't be relied on for which of its orbitals are filled.", "No hyperfine field is given, since at Np it usually comes mostly from the 5f electrons' orbital moment, which needs spin–orbit coupling.", "The remaining notes are on the crystal's structure and ground state.", "One compound that might be among its lowest competing phases, CeNpS₃ (from Alexandria, space group Pnma, with 20 atoms in its primitive cell), went uncalculated, so the energy above the hull may be too low.", "The magnetic order is undecided, since the lowest states are too close to rank with confidence."]}, "run_times": {"this_property": ["r²SCAN+rVV10 single point with electric field gradients (12 atoms, 120 k-points, spin-polarised, 800 eV cutoff): 27 min on 16 vCPUs (Intel Xeon)."]}}